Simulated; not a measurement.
{"material": "ZrO2 with Ce on 6.25% of the cation sites, as a (111) film at 0% biaxial strain", "series": ["Fluorite oxides with 2 Ce on cation sites, in a cell of 32 formula units, as a (111) film at 0% strain: the host changes", "ZrO2 with 2 X on cation sites, in a cell of 32 formula units, as a (111) film at 0% strain: the element X changes", "ZrO2 with n Ce on cation sites, in a cell of 32 formula units, as a (111) film at 0% strain: the number n changes", "ZrO2 with 2 Ce on cation sites, in a cell of 32 formula units, as a (111) film: the strain changes"], "method": "Plane-wave PAW DFT in our DFT code, with static nuclei, in a neutral periodic cell of 32 formula units, Zr30Ce2O64. Structures were searched with the learned potential PET-MAD, which also proposed the steps, and relaxed on r²SCAN+rVV10's forces at the k-point (¼, ¼, ¼). Values in r²SCAN, PBEsol and LDA are each relaxed again in that functional, on its own lattice, and HSE06's are single points on the r²SCAN+rVV10 structures. Energies, gaps and charges are taken on four k-points that include Γ, after a search for lower electronic states, which also tries spin in the main method, and in the others if the gap is narrow. A gap is between the last filled and the first empty level there, a defect's included. The smooth cutoff is centred at 570 eV, or 510 eV in HSE06. The film is a bulk cell with no surfaces, whose plane is held at this strain from the same composition's stress-free polar phase (positive is tensile). It can stretch and shear out of that plane. The polar phase's long axis is a, its polar and spacer layers alternate along b, and its polar axis is c. Space groups are those of the pure oxides. Each phase was tested for a plateau by relaxing its atoms further, towards 0.001 eV/Å, and then its cell if they moved, and any fall of over 0.5 meV per formula unit was kept. The cations are in one fixed quasi-random arrangement. Coordinations are Hoppe's effective ones, with their weighted bond lengths. The search for the tetragonal phase leans against forms in which Hf and Zr lose their eighth bond, and of two searches for a sevenfold phase, one that keeps it whole is preferred to one that half collapses. Each rival phase is clamped to the same plane, in the lowest of the orientations that fit it best. The polar phase has the film's named orientation, and is listed again in its own lowest one, which is the fair match for its rivals. Lattices are in the first one's axes. The orientations that are tried follow the pure phase's shape and symmetry, so with dopants or vacancies an untried one can lie lower. Only a second search, over more orientations, found the monoclinic phase. The first search's cell relaxed to a structure nearer to the polar phase, and ended 32.6 meV per formula unit lower in r²SCAN+rVV10. The other methods keep the main one's orientations, which needn't be their lowest, as the functionals differ in how far they favour a denser one. A phase that wasn't found may last in an orientation that fits less well. Two cells' levels are lined up by the mean electrostatic potential at their O atoms. There is no vibrational, surface or interface energy.", "known_errors": ["The checks against measurements give mean differences, for r²SCAN+rVV10 unless another method is named. Our marks were set beforehand. A value's is in brackets, and changes between compositions or stresses have to be within 50% of their size, with 80% going the right way.", "The polar phase's lattice constants, against measured ones of HfO2 with Ce, Y or Zr and of ZrO2: 0.6% off on 16 values (mark 1%). This met our marks.", "The HSE06 gap, against a film of Hf0.5Zr0.5O2: 6% too high on 1 value (mark 10%). This met our marks.", "The tetragonal phase's energy over the monoclinic's at 0 K, against the heats of that change in hot HfO2 and ZrO2: 28% too high on 2 values (mark 30%); the change is 98% off. This missed our marks.", "Whether the dopants with which one lab found a high remanent polarisation (Y, La, Sr, Ba, Nd, Sm and Er) favour polar over monoclinic HfO2, at 6.25%, more than those with a low one (Al, Ga, In, Mg, Co and Ni): 42 of 42 pairs go the right way. This met our marks. The order within either group wasn't tested.", "Which way HfO2's phases move with more Y, Sr, Ba, Mg or Ce, against experiment: 5 of 6 go the right way. This met our marks. The wrong one is Mg's.", "Other dopants weren't checked, nor the effects of vacancies or strain.", "VASP's r²SCAN+rVV10 differs by 6% on 23 energies (of 36 meV per formula unit on average).", "In undoped crystals, on 33 energies (of 47 meV per formula unit on average), the differences from the RPA are 6% for r²SCAN+rVV10, 33% for r²SCAN, 13% for PBEsol, 35% for LDA and 50% for HSE06.", "A doped cell's stress-free phases are searched twice, the second time harder. So a lower form may remain.", "Another quasi-random arrangement of the dopants changed 84 energies between phases by 24% on average, and 28 meV per formula unit at most."], "energy_over_the_polar_phase_meV_per_formula_unit": {"monoclinic (P2₁/c)": {"r²SCAN+rVV10": 60.3, "r²SCAN": 61.1, "PBEsol": 55.2, "LDA": 60.2, "HSE06": 65.4, "methods_agree_on_the_sign": "yes"}, "antipolar orthorhombic (Pbca)": {"r²SCAN+rVV10": -9.1, "r²SCAN": -5.2, "PBEsol": -6.7, "LDA": -8.7, "HSE06": -2.5, "methods_agree_on_the_sign": "yes"}, "tetragonal (P4₂/nmc)": {"r²SCAN+rVV10": 17.5, "r²SCAN": 21.8, "PBEsol": 15.7, "LDA": -0.7, "HSE06": 23.5, "methods_agree_on_the_sign": "too close to tell"}, "best-oriented polar": {"r²SCAN+rVV10": 0.0, "r²SCAN": 0.0, "PBEsol": 0.0, "LDA": 0.0, "HSE06": 0.0, "methods_agree_on_the_sign": "too close to tell"}}, "lowest_of_these": {"r²SCAN+rVV10": "antipolar", "r²SCAN": "antipolar", "PBEsol": "antipolar", "LDA": "antipolar", "HSE06": "antipolar"}, "changes": {"from": "ZrO2 with Ce on 6.25% of the cation sites, stress-free", "the monoclinic (P2₁/c) phase's energy over that of the polar phase in the film's named orientation, in meV per formula unit": {"r²SCAN+rVV10": 80.6, "r²SCAN": 97.9, "PBEsol": 94.6, "LDA": 85.3, "HSE06": 114.9, "methods_agree_on_the_sign": "yes"}, "the antipolar orthorhombic (Pbca) phase's energy over that of the polar phase in the film's named orientation, in meV per formula unit": {"r²SCAN+rVV10": 0.6, "r²SCAN": 0.6, "PBEsol": 0.5, "LDA": 0.4, "HSE06": 0.8, "methods_agree_on_the_sign": "too close to tell"}, "the tetragonal (P4₂/nmc) phase's energy over that of the polar phase in the film's named orientation, in meV per formula unit": {"r²SCAN+rVV10": 1.1, "r²SCAN": 0.7, "PBEsol": 1.5, "LDA": 3.2, "HSE06": 1.0, "methods_agree_on_the_sign": "too close to tell"}, "the polar phase's gap, in eV": {"r²SCAN+rVV10": -0.02, "r²SCAN": -0.01, "PBEsol": -0.02, "LDA": 0.0, "HSE06": -0.02, "methods_agree_on_the_sign": "too close to tell"}, "the polar phase's last filled and first empty levels, in eV": {"HSE06": [0.0, -0.01]}}, "phases": {"polar orthorhombic (Pca2₁)": {"search": "PET-MAD relaxed 17 starts, of which 17 kept this phase, and r²SCAN+rVV10 refined 1.", "r²SCAN+rVV10": {"a_b_c_A": [5.285, 5.092, 5.114], "volume_per_cation_site_A3": 34.41, "by_element": {"Ce": {"coordination": 6.7, "bond_A": 2.266, "bader_charge_e": 2.41}, "Zr": {"coordination": 6.7, "bond_A": 2.149, "bader_charge_e": 2.69}, "O": {"coordination": 3.4, "bond_A": 2.153, "bader_charge_e": -1.34}}, "mean_anion_shifts_from_fluorite_A": {"tetragonal_along_a": 0.352, "polar_along_c": 0.277, "antipolar_along_c": 0.273}, "mean_stress_in_the_plane_GPa": 0.2, "rms_shift_from_the_pure_phase_A": 0.07}, "r²SCAN": {"a_b_c_A": [5.302, 5.102, 5.128]}, "PBEsol": {"a_b_c_A": [5.27, 5.081, 5.102]}, "LDA": {"a_b_c_A": [5.225, 5.048, 5.063]}, "gap_eV": {"r²SCAN+rVV10": 2.36, "r²SCAN": 2.32, "PBEsol": 2.08, "LDA": 2.15, "HSE06": 3.97}}, "monoclinic (P2₁/c)": {"search": "PET-MAD relaxed 30 starts, of which 26 kept this phase, and r²SCAN+rVV10 refined 10.", "r²SCAN+rVV10": {"a_b_c_A": [5.092, 5.314, 4.969], "angles_deg": [89.0, 93.9, 89.7], "volume_per_cation_site_A3": 33.53, "by_element": {"Ce": {"coordination": 6.5, "bond_A": 2.244, "bader_charge_e": 2.4}, "Zr": {"coordination": 6.6, "bond_A": 2.133, "bader_charge_e": 2.68}, "O": {"coordination": 3.3, "bond_A": 2.133, "bader_charge_e": -1.33}}, "mean_stress_in_the_plane_GPa": -7.3}, "r²SCAN": {"a_b_c_A": [5.115, 5.327, 4.977], "angles_deg": [89.0, 93.9, 89.6]}, "PBEsol": {"a_b_c_A": [5.08, 5.307, 4.952], "angles_deg": [89.0, 94.0, 89.6]}, "LDA": {"a_b_c_A": [5.029, 5.27, 4.92], "angles_deg": [88.9, 94.0, 89.7]}, "gap_eV": {"r²SCAN+rVV10": 2.64, "r²SCAN": 2.63, "PBEsol": 2.35, "LDA": 2.38, "HSE06": 4.3}, "last_filled_and_first_empty_levels'_shifts_from_the_polar_phase_eV": {"HSE06": [-0.17, 0.15]}}, "antipolar orthorhombic (Pbca)": {"search": "PET-MAD relaxed 22 starts, of which 22 kept this phase, and r²SCAN+rVV10 refined 2.", "r²SCAN+rVV10": {"a_b_c_A": [5.279, 5.073, 5.108], "angles_deg": [90.2, 90.1, 90.3], "volume_per_cation_site_A3": 34.2, "by_element": {"Ce": {"coordination": 6.8, "bond_A": 2.267, "bader_charge_e": 2.41}, "Zr": {"coordination": 6.8, "bond_A": 2.154, "bader_charge_e": 2.69}, "O": {"coordination": 3.4, "bond_A": 2.157, "bader_charge_e": -1.34}}, "mean_stress_in_the_plane_GPa": 0.7}, "r²SCAN": {"a_b_c_A": [5.291, 5.086, 5.123], "angles_deg": [90.2, 90.2, 90.3]}, "PBEsol": {"a_b_c_A": [5.265, 5.063, 5.095], "angles_deg": [90.2, 90.1, 90.3]}, "LDA": {"a_b_c_A": [5.224, 5.029, 5.055], "angles_deg": [90.2, 90.1, 90.2]}, "gap_eV": {"r²SCAN+rVV10": 2.51, "r²SCAN": 2.45, "PBEsol": 2.22, "LDA": 2.3, "HSE06": 4.1}, "last_filled_and_first_empty_levels'_shifts_from_the_polar_phase_eV": {"HSE06": [-0.11, 0.02]}}, "tetragonal (P4₂/nmc)": {"search": "PET-MAD relaxed 19 starts, of which 19 kept this phase, and r²SCAN+rVV10 refined 3.", "r²SCAN+rVV10": {"a_b_c_A": [5.23, 5.103, 5.108], "angles_deg": [89.9, 90.7, 90.5], "volume_per_cation_site_A3": 34.07, "by_element": {"Ce": {"coordination": 7.5, "bond_A": 2.293, "bader_charge_e": 2.42}, "Zr": {"coordination": 6.6, "bond_A": 2.157, "bader_charge_e": 2.7}, "O": {"coordination": 3.3, "bond_A": 2.165, "bader_charge_e": -1.34}}, "mean_stress_in_the_plane_GPa": 0.5, "rms_shift_from_the_pure_phase_A": 0.06, "share_of_Hf_and_Zr_with_eight_bonds_of_those_that_vacancies_allow": 1}, "r²SCAN": {"a_b_c_A": [5.253, 5.114, 5.118], "angles_deg": [89.9, 90.6, 90.4]}, "PBEsol": {"a_b_c_A": [5.207, 5.09, 5.095], "angles_deg": [89.9, 90.8, 90.6]}, "LDA": {"a_b_c_A": [5.147, 5.054, 5.059], "angles_deg": [89.9, 90.9, 90.8]}, "gap_eV": {"r²SCAN+rVV10": 2.75, "r²SCAN": 2.68, "PBEsol": 2.46, "LDA": 2.55, "HSE06": 4.28}, "last_filled_and_first_empty_levels'_shifts_from_the_polar_phase_eV": {"HSE06": [-0.21, 0.1]}}, "best-oriented polar": {"search": "PET-MAD relaxed 21 starts, of which 21 kept this phase, and r²SCAN+rVV10 refined 2.", "r²SCAN+rVV10": {"a_b_c_A": [5.285, 5.092, 5.114], "volume_per_cation_site_A3": 34.41, "by_element": {"Ce": {"coordination": 6.7, "bond_A": 2.266, "bader_charge_e": 2.41}, "Zr": {"coordination": 6.7, "bond_A": 2.149, "bader_charge_e": 2.69}, "O": {"coordination": 3.4, "bond_A": 2.153, "bader_charge_e": -1.34}}, "mean_stress_in_the_plane_GPa": 0.2}, "r²SCAN": {"a_b_c_A": [5.302, 5.102, 5.128]}, "PBEsol": {"a_b_c_A": [5.27, 5.081, 5.102]}, "LDA": {"a_b_c_A": [5.225, 5.048, 5.063]}, "gap_eV": {"r²SCAN+rVV10": 2.36, "r²SCAN": 2.32, "PBEsol": 2.08, "LDA": 2.15, "HSE06": 3.97}, "last_filled_and_first_empty_levels'_shifts_from_the_polar_phase_eV": {"HSE06": [0.0, 0.0]}}, "non-polar orthorhombic (Pbcn)": {"not_found": "It wasn't found without stress, so it wasn't tried as a film."}}, "r²SCAN+rVV10_structure_of_the_polar_phase": {"cell_A": [[10.571, 0.008, 0.008], [-0.006, 10.183, 0.008], [-0.006, 0.008, 10.228]], "fractional_positions": {"Ce": "0.0102 0.0011 0.0057; 0.2406 0.5027 0.2546", "Zr": "0.0148 0.0093 0.4996; 0.9830 0.2436 0.2526; 0.9837 0.2427 0.7511; 0.0144 0.5097 0.9977; 0.0129 0.5090 0.5034; 0.9839 0.7388 0.2511; 0.9851 0.7395 0.7462; 0.2384 0.0092 0.2532; 0.2341 0.0095 0.7480; 0.2654 0.2386 0.9951; 0.2657 0.2398 0.5023; 0.2346 0.5080 0.7506; 0.2673 0.7402 0.9999; 0.2661 0.7462 0.5035; 0.5160 0.0074 0.9980; 0.5165 0.0100 0.4998; 0.4862 0.2399 0.2469; 0.4852 0.2420 0.7501; 0.5152 0.5079 0.9984; 0.5153 0.5105 0.4995; 0.4871 0.7459 0.2500; 0.4851 0.7423 0.7500; 0.7349 0.0100 0.2493; 0.7344 0.0085 0.7487; 0.7630 0.2453 0.9999; 0.7651 0.2428 0.5001; 0.7337 0.5092 0.2500; 0.7335 0.5082 0.7477; 0.7639 0.7382 0.9974; 0.7649 0.7438 0.4997", "O": "0.1374 0.1449 0.1287; 0.1157 0.1460 0.3766; 0.1334 0.1440 0.6249; 0.1201 0.1480 0.8715; 0.0619 0.4076 0.1765; 0.1761 0.4068 0.4438; 0.0634 0.4125 0.6857; 0.1843 0.4109 0.9329; 0.1284 0.6511 0.1218; 0.1137 0.6468 0.3805; 0.1351 0.6436 0.6260; 0.1156 0.6421 0.8732; 0.0725 0.9090 0.1976; 0.1868 0.9150 0.4378; 0.0662 0.9096 0.6806; 0.1878 0.9051 0.9247; 0.3862 0.1019 0.1242; 0.3680 0.1106 0.3755; 0.3850 0.1078 0.6244; 0.3667 0.1044 0.8734; 0.3212 0.3309 0.1706; 0.4248 0.3507 0.4191; 0.3163 0.3400 0.6799; 0.4329 0.3409 0.9263; 0.3915 0.6134 0.1224; 0.3713 0.6171 0.3811; 0.3847 0.6071 0.6273; 0.3656 0.6061 0.8754; 0.3184 0.8418 0.1795; 0.4331 0.8475 0.4273; 0.3187 0.8419 0.6800; 0.4356 0.8399 0.9287; 0.6335 0.1442 0.1250; 0.6159 0.1452 0.3757; 0.6351 0.1442 0.6256; 0.6135 0.1431 0.8754; 0.5657 0.4099 0.1769; 0.6802 0.4094 0.4289; 0.5659 0.4086 0.6765; 0.6812 0.4094 0.9262; 0.6363 0.6442 0.1259; 0.6162 0.6454 0.3757; 0.6342 0.6443 0.6253; 0.6152 0.6430 0.8749; 0.5711 0.9095 0.1775; 0.6832 0.9098 0.4263; 0.5673 0.9094 0.6775; 0.6851 0.9087 0.9274; 0.8783 0.1153 0.1310; 0.8652 0.1072 0.3773; 0.8850 0.1078 0.6255; 0.8587 0.1134 0.8724; 0.8144 0.3442 0.1796; 0.9302 0.3433 0.4286; 0.8167 0.3428 0.6770; 0.9325 0.3404 0.9308; 0.8824 0.6069 0.1245; 0.8645 0.6083 0.3749; 0.8826 0.6076 0.6244; 0.8643 0.6014 0.8735; 0.8253 0.8492 0.1694; 0.9324 0.8416 0.4300; 0.8169 0.8420 0.6769; 0.9303 0.8287 0.9215"}}, "run_times": ["one phase's search with PET-MAD, and its r²SCAN+rVV10 relaxations in our DFT code, 10 runs (96 atoms): 181 to 484 s each on 4 vCPUs (AMD EPYC).", "tighter r²SCAN+rVV10 relaxations of the phases in our DFT code, 6 runs (96 atoms): 50 to 156 s each on 8 vCPUs (AMD EPYC, Intel Xeon).", "one phase's r²SCAN+rVV10 relaxations in our DFT code as a clamped film, with starts and steps from PET-MAD, 6 runs (96 atoms): 137 to 717 s each on 8 vCPUs (AMD EPYC, Intel Xeon).", "r²SCAN+rVV10 single points in our DFT code, with a search for lower electronic states and Bader charges (96 atoms): 1,251 s on 8 vCPUs (AMD EPYC).", "the phases, bands and saddle relaxed again in r²SCAN, in our DFT code, with steps from PET-MAD, 2 runs (96 atoms): 85 to 1,874 s each on 8 vCPUs (AMD EPYC, Intel Xeon).", "tighter r²SCAN relaxations of the phases in our DFT code, 2 runs (96 atoms): 53 to 150 s each on 8 vCPUs (AMD EPYC, Intel Xeon).", "r²SCAN single points in our DFT code, with a search for lower electronic states (96 atoms): 655 s on 8 vCPUs (AMD EPYC).", "the phases, bands and saddle relaxed again in PBEsol, in our DFT code, with steps from PET-MAD, 2 runs (96 atoms): 67 to 2,237 s each on 8 vCPUs (AMD EPYC, Intel Xeon).", "tighter PBEsol relaxations of the phases in our DFT code, 2 runs (96 atoms): 37 to 192 s each on 8 vCPUs (AMD EPYC).", "PBEsol single points in our DFT code, with a search for lower electronic states (96 atoms): 402 s on 8 vCPUs (AMD EPYC).", "the phases, bands and saddle relaxed again in LDA, in our DFT code, with steps from PET-MAD, 2 runs (96 atoms): 69 to 952 s each on 8 vCPUs (AMD EPYC).", "tighter LDA relaxations of the phases in our DFT code, 2 runs (96 atoms): 33 to 209 s each on 8 vCPUs (AMD EPYC).", "LDA single points in our DFT code, with a search for lower electronic states (96 atoms): 322 s on 8 vCPUs (AMD EPYC).", "HSE06 single points in our DFT code, with a search for lower electronic states, 2 runs (96 atoms): 80 to 89 s each on one H100."]}